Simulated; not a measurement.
{"material": "amorphous SiO₂/largely crystalline HfO₂ with an oxide layer of 75% V and 25% La", "family": "dipole layers between amorphous silica and largely crystalline hafnia", "design": {"dopant": "La", "codopant": "V", "share": 75}, "added_cations_1e14_per_cm2": {"La": 1.81, "V": 5.44}, "method": "Learned potentials made this structure. NEP89 quenched the two films, and PET-MAD relaxed them, and then, with every mass set to 25 u, melted the middle of the stack at 5000 K, held it at 3200 K for 4.5 ps, cooled it to 1400 K in 9 ps and then to 100 K, and relaxed it. r²SCAN at 500 eV (PAW, Γ point, dipole correction) then relaxed it for up to 12 steps, towards 0.12 eV/Å. Atoms tagged 0 stayed where the potentials put them, and those tagged 2 moved as one body. The undoped stacks' and crystalline oxides' values were calculated beforehand in the DFT code, with the same PAW files. A threshold shift is the vacuum step of a blank, which is the same stack with a layer of HfO₂, less this stack's.", "check_against_measurements": "This method missed its check: for six elements, differences between mean shifts were 0.32 V off, where 0.25 was allowed and predicting no change gives 0.44. That supports a large change's direction, and not its size. The other quantities are unchecked. No measured shift was compared for V.", "limits": "There is no silicon channel, gate metal or fixed charge, and the layer was put at the interface by hand. The potentials have no explicit long-range electrostatics. PET-MAD's energies favour large dipoles more than r²SCAN's do, so it probably exaggerates differences between layers. The slab's free faces can set its gap. The melt's height is fixed by an assumed volume for each oxide, which the added thickness mostly repeats.", "note": "This is one small glass. Its step scatters from glass to glass by 0.6 to 1.2 V, depending on the layer, so only the mean of many is a prediction. A state's shares are as the DFT code divides it among the atoms, and another division would give other shares.", "zero_of_the_shifts": "The blank only adds HfO₂ to HfO₂, which should shift nothing, yet its vacuum step lies 0.26 ± 0.05 V from that of the stack with no layer, for an unknown cause. So the zero of these shifts is unsure by about that much, and those from the blank were mostly more negative than the measured ones.", "threshold_shift_of_all_cells_V": {"mean": -0.343, "standard_error": 0.073, "cells": 127, "mean_from_the_stack_with_no_layer": -0.077}, "left_out_of_the_mean_because": "the gap was under 0.2 eV", "r2SCAN": {"vacuum_step_hafnia_less_silica_eV": -3.047, "slab_gap_eV": 0.034, "highest_filled_state_shares": {"Si": 0.05, "O": 0.95, "Hf": 0.0, "La": 0.0, "V": 0.0}, "lowest_empty_state_shares": {"Si": 0.0, "O": 0.25, "Hf": 0.04, "La": 0.0, "V": 0.71}, "threshold_shift_V": 1.073, "largest_force_left_eV_per_angstrom": 0.098, "dopants": {"La": {"effective_coordination_number": 5.37, "oxygen_bond_angstrom": 2.449, "share_of_its_oxygens_on_Si": 0.25, "share_of_its_oxygens_on_Hf": 0.42}, "V": {"effective_coordination_number": 3.78, "oxygen_bond_angstrom": 1.718, "share_of_its_oxygens_on_Si": 0.3, "share_of_its_oxygens_on_Hf": 0.39}}, "Si_O_Si_bridges": 43, "oxygens_on_one_Si": 10, "O_O_bonds": 0}, "structure_from_the_learned_potentials": {"cell_angstrom": [10.5, 10.5, 30.0], "elements": "Si Si O O O Si O Si Si O O Si O O Si O O O O O O Si O O Si Si Si Si O O O Si O O O O Si O Si O O O O O Si O O O Si O O Si O Si O O Si O O O Si O Si O O O O O Si O Si O O O O Hf O Hf O Hf O O Hf O Hf Hf O O Hf O O O Hf O Hf O Hf O O O Hf O Hf O Hf Hf O Hf O O O O O O O O O O O O Hf O O O O Hf Hf O O Hf O O O Hf Hf Hf O Hf O O Hf O O O La O O O O O V O V La O O O O V V O O O O V O O O O V", "tags": "01101100010001111011011010111101100111011111110010010011101000001100010021211111222212222112121221111122111221211121212122121212122221222111221111111111111111111111111111", "positions_angstrom": [[5.265, 9.789, 6.36], [7.347, 5.931, 9.397], [8.774, 6.767, 14.313], [4.364, 3.748, 6.765], [8.481, 5.396, 10.526], [1.65, 5.866, 12.205], [2.082, 4.79, 7.416], [4.171, 7.804, 8.374], [0.012, 1.104, 7.087], [5.256, 10.375, 11.066], [4.382, 6.175, 8.093], [0.307, 8.926, 6.096], [2.952, 1.602, 7.57], [8.478, 2.068, 12.942], [8.93, 9.242, 11.208], [6.741, 2.275, 14.916], [2.544, 7.21, 11.964], [5.263, 8.869, 7.738], [9.73, 3.045, 10.957], [9.036, 0.382, 11.047], [6.665, 4.502, 8.886], [3.748, 9.878, 10.674], [1.799, 2.923, 9.319], [0.81, 10.486, 6.199], [8.6, 1.951, 11.314], [8.231, 9.89, 6.332], [10.028, 7.546, 13.658], [6.145, 9.636, 12.215], [2.728, 4.663, 12.415], [3.184, 2.106, 12.305], [0.596, 0.721, 8.585], [5.668, 3.505, 14.972], [8.598, 0.68, 15.28], [3.448, 6.298, 5.724], [4.139, 8.991, 5.434], [7.404, 8.895, 11.575], [2.826, 0.787, 13.192], [7.216, 2.402, 10.577], [2.056, 1.378, 8.903], [0.667, 6.422, 13.41], [9.382, 8.433, 9.895], [2.952, 9.969, 12.163], [6.256, 6.976, 9.836], [4.853, 3.677, 13.61], [9.871, 4.581, 10.406], [4.157, 0.78, 14.254], [1.498, 8.148, 5.305], [10.365, 4.466, 8.892], [7.678, 1.252, 14.058], [6.758, 9.815, 5.674], [2.825, 8.132, 7.515], [6.045, 3.293, 9.823], [8.307, 6.558, 8.185], [2.994, 7.885, 5.908], [3.793, 8.473, 9.866], [2.925, 0.487, 9.876], [3.925, 3.563, 12.266], [8.932, 0.849, 6.724], [9.805, 8.622, 12.475], [9.318, 9.075, 5.406], [3.603, 5.219, 6.985], [0.397, 2.699, 6.977], [4.455, 2.186, 7.372], [5.073, 0.924, 6.535], [4.913, 3.71, 10.973], [0.589, 5.375, 11.12], [5.297, 2.321, 8.771], [10.45, 8.149, 7.514], [1.056, 3.74, 8.085], [5.128, 8.613, 12.938], [9.045, 8.014, 8.343], [8.076, 9.159, 7.766], [2.107, 5.56, 24.636], [1.431, 6.041, 18.635], [9.103, 5.56, 24.632], [7.661, 0.659, 17.166], [7.494, 4.215, 19.115], [3.84, 5.753, 20.559], [2.07, 1.65, 20.895], [7.266, 0.593, 20.549], [9.096, 2.751, 24.692], [2.102, 0.31, 24.642], [0.354, 1.602, 24.27], [0.358, 0.348, 22.686], [0.43, 0.367, 20.426], [9.109, 9.439, 23.172], [9.108, 0.312, 24.643], [0.353, 3.075, 22.883], [3.855, 6.85, 24.268], [5.75, 0.077, 16.497], [4.02, 7.126, 18.945], [5.604, 8.0, 24.695], [7.459, 5.784, 20.555], [5.6, 0.31, 24.628], [2.241, 8.288, 19.378], [7.362, 0.343, 22.686], [2.106, 4.188, 23.164], [6.886, 1.75, 18.738], [2.071, 4.346, 20.949], [2.876, 8.848, 14.548], [5.5, 3.121, 19.423], [8.955, 9.783, 20.883], [9.1, 4.186, 23.166], [7.341, 5.596, 22.686], [0.359, 5.576, 20.556], [3.819, 0.536, 20.588], [1.519, 0.884, 14.119], [5.598, 4.19, 23.168], [2.107, 2.752, 24.693], [9.078, 4.524, 21.106], [2.105, 8.002, 24.694], [5.655, 4.452, 20.967], [3.889, 9.568, 19.118], [5.583, 1.762, 20.917], [7.359, 8.321, 22.883], [9.077, 1.773, 20.253], [5.6, 5.558, 24.646], [0.382, 9.087, 19.371], [3.843, 0.341, 22.681], [0.017, 3.889, 19.202], [5.605, 9.432, 23.165], [5.597, 2.75, 24.693], [5.598, 6.924, 20.975], [3.856, 8.317, 22.875], [7.1, 9.757, 18.938], [3.85, 1.601, 24.262], [2.128, 2.915, 19.296], [3.852, 3.064, 22.867], [3.957, 6.668, 14.215], [7.354, 6.85, 24.27], [0.358, 8.321, 22.873], [0.359, 5.598, 22.681], [7.347, 3.07, 22.873], [8.887, 8.551, 19.072], [0.358, 6.854, 24.264], [2.106, 9.438, 23.166], [3.859, 5.594, 22.684], [5.582, 8.322, 19.579], [2.166, 9.666, 20.99], [3.884, 1.866, 19.03], [7.35, 1.604, 24.264], [9.11, 8.0, 24.695], [2.099, 6.93, 20.844], [9.336, 6.906, 20.32], [4.231, 7.942, 16.232], [9.206, 10.05, 17.589], [0.865, 5.918, 15.999], [3.466, 5.713, 16.687], [3.846, 4.331, 19.111], [3.052, 0.527, 16.635], [1.998, 5.202, 17.186], [4.689, 2.834, 16.162], [0.407, 7.522, 16.45], [0.606, 0.55, 16.172], [1.719, 8.359, 17.206], [5.634, 9.727, 21.057], [6.475, 4.808, 15.454], [7.218, 7.216, 19.036], [3.528, 7.936, 13.269], [7.044, 6.349, 14.62], [6.356, 7.603, 15.578], [6.422, 6.289, 13.185], [6.752, 0.15, 13.339], [9.6, 7.4, 17.455], [4.423, 1.07, 15.925], [1.878, 3.52, 17.249], [0.95, 1.267, 18.683], [0.042, 8.457, 15.012], [9.019, 2.387, 17.554], [8.961, 3.116, 19.082]]}, "structure_after_r2SCAN": {"cell_angstrom": [10.5, 10.5, 30.0], "elements": "Si Si O O O Si O Si Si O O Si O O Si O O O O O O Si O O Si Si Si Si O O O Si O O O O Si O Si O O O O O Si O O O Si O O Si O Si O O Si O O O Si O Si O O O O O Si O Si O O O O Hf O Hf O Hf O O Hf O Hf Hf O O Hf O O O Hf O Hf O Hf O O O Hf O Hf O Hf Hf O Hf O O O O O O O O O O O O Hf O O O O Hf Hf O O Hf O O O Hf Hf Hf O Hf O O Hf O O O La O O O O O V O V La O O O O V V O O O O V O O O O V", "tags": "01101100010001111011011010111101100111011111110010010011101000001100010021211111222212222112121221111122111221211121212122121212122221222111221111111111111111111111111111", "positions_angstrom": [[5.265, 9.789, 6.36], [7.363, 5.92, 9.399], [8.838, 6.55, 14.149], [4.364, 3.748, 6.765], [8.498, 5.367, 10.529], [1.722, 5.726, 12.162], [2.082, 4.79, 7.416], [4.171, 7.804, 8.374], [0.012, 1.104, 7.087], [5.279, 10.316, 10.973], [4.382, 6.175, 8.093], [0.307, 8.926, 6.096], [2.952, 1.602, 7.57], [8.437, 1.984, 12.911], [8.996, 9.204, 11.166], [6.778, 1.98, 14.944], [2.64, 7.03, 11.814], [5.263, 8.869, 7.738], [9.734, 2.997, 10.954], [9.085, 0.341, 11.03], [6.665, 4.502, 8.886], [3.758, 9.844, 10.614], [1.8, 2.921, 9.324], [0.81, 10.486, 6.199], [8.607, 1.899, 11.279], [8.231, 9.89, 6.332], [10.066, 7.424, 13.557], [6.175, 9.514, 12.06], [2.763, 4.514, 12.457], [3.219, 1.984, 12.26], [0.596, 0.721, 8.585], [5.721, 3.232, 15.011], [8.61, 0.312, 15.087], [3.448, 6.298, 5.724], [4.139, 8.991, 5.434], [7.47, 8.825, 11.46], [2.867, 0.656, 13.122], [7.24, 2.353, 10.53], [2.056, 1.378, 8.903], [0.795, 6.391, 13.352], [9.471, 8.398, 9.874], [3.001, 9.842, 12.112], [6.277, 6.938, 9.896], [4.864, 3.442, 13.677], [9.868, 4.528, 10.399], [4.19, 0.634, 14.181], [1.498, 8.148, 5.305], [10.365, 4.466, 8.892], [7.682, 1.047, 13.96], [6.758, 9.815, 5.674], [2.825, 8.132, 7.515], [6.067, 3.276, 9.814], [8.307, 6.558, 8.185], [2.994, 7.885, 5.908], [3.791, 8.428, 9.858], [2.916, 0.47, 9.876], [3.978, 3.432, 12.292], [8.932, 0.849, 6.724], [9.838, 8.57, 12.453], [9.318, 9.075, 5.406], [3.603, 5.219, 6.985], [0.397, 2.699, 6.977], [4.455, 2.186, 7.372], [5.073, 0.924, 6.535], [4.973, 3.647, 11.022], [0.606, 5.249, 11.145], [5.297, 2.321, 8.771], [10.45, 8.149, 7.514], [1.056, 3.74, 8.085], [5.21, 8.418, 12.753], [9.045, 8.014, 8.343], [8.076, 9.159, 7.766], [2.099, 4.981, 24.416], [1.415, 5.513, 18.424], [9.095, 4.981, 24.413], [7.666, 0.171, 16.952], [7.488, 3.685, 18.887], [3.832, 5.185, 20.343], [2.065, 1.086, 20.678], [7.27, 0.034, 20.334], [9.088, 2.172, 24.472], [2.094, -0.269, 24.422], [0.346, 1.023, 24.05], [0.35, -0.231, 22.467], [0.415, -0.185, 20.21], [9.101, 8.86, 22.953], [9.1, -0.268, 24.424], [0.345, 2.496, 22.664], [3.847, 6.271, 24.048], [5.709, -0.317, 16.356], [4.01, 6.562, 18.77], [5.596, 7.421, 24.476], [7.469, 5.215, 20.328], [5.592, -0.269, 24.409], [2.224, 7.717, 19.182], [7.354, -0.236, 22.466], [2.098, 3.609, 22.945], [6.942, 1.224, 18.565], [2.07, 3.777, 20.74], [2.987, 8.609, 14.443], [5.498, 2.565, 19.19], [8.939, 9.205, 20.688], [9.092, 3.606, 22.947], [7.333, 5.017, 22.466], [0.352, 5.012, 20.332], [3.816, -0.031, 20.363], [1.542, 0.687, 14.013], [5.59, 3.611, 22.949], [2.099, 2.173, 24.473], [9.063, 3.937, 20.889], [2.097, 7.423, 24.474], [5.647, 3.87, 20.752], [3.881, 9.002, 18.897], [5.577, 1.19, 20.69], [7.351, 7.742, 22.664], [9.093, 1.194, 20.062], [5.592, 4.979, 24.427], [0.367, 8.536, 19.181], [3.835, -0.238, 22.461], [0.032, 3.337, 19.011], [5.598, 8.852, 22.945], [5.589, 2.171, 24.473], [5.602, 6.347, 20.775], [3.848, 7.738, 22.656], [7.071, 9.2, 18.749], [3.842, 1.022, 24.042], [2.128, 2.362, 19.077], [3.844, 2.485, 22.648], [4.049, 6.436, 14.006], [7.346, 6.27, 24.05], [0.35, 7.742, 22.654], [0.351, 5.018, 22.461], [7.339, 2.491, 22.654], [8.873, 8.015, 18.854], [0.35, 6.275, 24.044], [2.098, 8.859, 22.947], [3.851, 5.014, 22.464], [5.58, 7.746, 19.39], [2.168, 9.099, 20.782], [3.882, 1.309, 18.827], [7.342, 1.025, 24.044], [9.102, 7.421, 24.476], [2.088, 6.352, 20.647], [9.33, 6.336, 20.109], [4.209, 7.535, 16.062], [9.172, 9.535, 17.405], [0.804, 5.428, 15.795], [3.426, 5.244, 16.446], [3.841, 3.782, 18.9], [3.026, 0.213, 16.481], [1.97, 4.704, 16.955], [4.799, 2.532, 16.241], [0.409, 7.055, 16.253], [0.57, 0.211, 15.997], [1.746, 7.809, 17.04], [5.617, 9.153, 20.854], [6.58, 4.537, 15.407], [7.218, 6.662, 18.84], [3.626, 7.751, 13.104], [7.127, 6.068, 14.53], [6.402, 7.312, 15.463], [6.461, 5.969, 13.12], [6.716, 0.016, 13.217], [9.614, 6.887, 17.267], [4.431, 0.773, 15.869], [1.866, 3.016, 17.048], [0.94, 0.725, 18.483], [0.046, 8.232, 14.975], [9.042, 1.85, 17.346], [8.96, 2.564, 18.889]]}, "run_times": ["melt and quench of 2 cells with the learned potential PET-MAD, 64 runs (170 atoms): 3,049 to 9,246 s each on 4 vCPUs (AMD EPYC).", "r²SCAN relaxation, 128 runs (170 atoms): 120 to 1,245 s each on 16 vCPUs (AMD EPYC, Intel Xeon).", "HSE06 single point, 4 runs (170 atoms): 857 to 1,393 s each on 16 vCPUs (AMD EPYC, Intel Xeon)."]}